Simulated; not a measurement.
{"formula": "CaYAu4Zn2", "space_group": "P4/mmm", "property": "plasma frequency and Fermi velocity", "method": {"name": "r²SCAN", "program": "The DFT code and BoltzTraP2 26.3.1", "known_error": "In our tests on 28 metals, its plasma frequencies missed the measured ones by 13% in the median and were mostly too high, most of all in the magnets Fe and FeSn, at 1.7 and 2.6 times the measured."}, "notes": ["BoltzTraP2 interpolated the bands from 320 irreducible k-points. The sums over the Fermi surface are at 300 K, without spin–orbit coupling. The plasma frequency is Drude's, unscreened. All electrons are taken to have one mean free path λ, which isn't calculated. Correlations that make electrons heavier are left out."], "values": {"plasma_frequency_eV": 6.15, "rms_fermi_velocity_1e5_m_per_s": 8.42, "resistivity_times_mean_free_path_1e-16_ohm_m2": 11.6, "lowest_plasma_frequency_eV": 6.1, "highest_plasma_frequency_eV": 6.24, "resistivity_times_mean_free_path_along_best_axis_1e-16_ohm_m2": 11.3, "resistivity_times_mean_free_path_along_worst_axis_1e-16_ohm_m2": 11.7}, "structure": {"cell": {"a": 4.795, "c": 6.791}, "sites": [["Ca", "1a", 0, 0, 0], ["Y", "1d", 0.5, 0.5, 0.5], ["Au", "4i", 0, 0.5, 0.2512], ["Zn", "1b", 0, 0, 0.5], ["Zn", "1c", 0.5, 0.5, 0]], "relaxed_in": "r²SCAN", "starting_structure": "a calculated one from the Open Quantum Materials Database"}, "ground_state": {"method": "r²SCAN", "program": "dft", "energy_above_hull_meV_per_atom": 106, "magnetic_order": "none"}, "notes_on_the_results": {"notes": ["The plasma frequency is 6.10 eV in the ab plane and 6.24 along c, with a root mean square of 6.15. On their own k-mesh, these sums have 0.40 states per eV and atom at the Fermi level.", "The resistivity times λ is 11.7 × 10⁻¹⁶ Ω m² in the ab plane and 11.3 along c, with a harmonic mean of 11.6."]}, "run_times": {"this_property": ["r²SCAN single point with band energies, 2 runs (8 atoms, 256 k-points): 13 s (bands at 60 k-points) and 15 s (bands at 144 k-points) on 4 vCPUs (AMD EPYC).", "r²SCAN single point with band energies, 3 runs (8 atoms, 256 k-points, bands at 320 k-points): 8 to 12 s each on 16 vCPUs, summing to 29 s.", "BoltzTraP2, band interpolation and Boltzmann transport, 3 runs (8 atoms, 6 bands): from 8 s (60 irreducible k-points) to 13 s (320 irreducible k-points) on 4 vCPUs (AMD EPYC), summing to 33 s.", "Together these used 12 vCPU-minutes."]}}